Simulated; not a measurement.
{"formula": "TiCo2Sn2", "space_group": "Pmmn", "property": "magnetocrystalline anisotropy and orbital moments", "method": {"name": "r²SCAN with spin–orbit coupling, in the projected form, by second variation, summed by tetrahedra", "program": "dft", "known_error": "On 20 ferromagnetic metals in our tests, given their measured structures and orders, it had the measured easy direction for 16 and the anisotropy constant within a factor of two for 10, but another order can reverse its sign. r²SCAN has no unique form for spins that can tilt. On 60 random magnets with small cells, in the DFT code but with smearing, older PAW data and coarser k-meshes, the spin–orbit part in its multicollinear form, which we trust less, differed from the projected form's by a median of 21%, and had the other sign for 6. In the projected form, second variation came within 10% of self-consistent runs for 56 of the 58 of those that had both."}, "notes": ["The anisotropy is for 0 K, and includes the dipolar energy. We haven't tested the orbital moments against measurements.", "An element's sites are numbered as they come in the structure.", "The remaining notes are on the crystal's structure and ground state.", "r²SCAN puts the magnetic metals Cr, Fe and Co too low in energy beside many of their compounds, so one that has been made can seem unstable, most of all where that element is among its competing phases. r²SCAN puts grey tin, the reference for Sn, about 0.1 eV per atom too far below white tin, the metal (against the real difference in Mehl et al., arXiv:2010.07168). So a metal's formation energy can be about 0.1 eV too high for each Sn atom, as our fit to measured intermetallics also finds, with a wide scatter. That changes its energy above the hull only where elemental Sn is a competing phase.", "r²SCAN can give a metal moments that are too large, or that the real one lacks, and can choose the wrong order."], "caution": "Some of these results are doubtful; see the notes after them.", "values": {"anisotropy_constant_MJ_per_m3": 0.0006, "anisotropy_energy_meV_per_magnetic_atom": 0.0003, "hard_axis": "c", "direction_is_clear_of_the_k_point_error": false, "spin_magnetisation_T": 0.1, "orbital_moments_μB": {"spins along a": {"Ti": -0.007, "Co1": 0.013, "Co2": 0.04}, "spins along b": {"Ti": -0.003, "Co1": 0.018, "Co2": 0.038}}}, "structure": {"origin_choice": 2, "cell": {"a": 4.249, "b": 4.263, "c": 9.064}, "sites": [["Ti", "2a", 0.25, 0.25, 0.166], ["Co", "2b", 0.25, 0.75, 0.6781], ["Co", "2b", 0.25, 0.75, 0.9991], ["Sn", "2a", 0.25, 0.25, 0.4885], ["Sn", "2a", 0.25, 0.25, 0.8298]], "relaxed_in": "r²SCAN", "starting_structure": "a calculated one from the Alexandria database"}, "ground_state": {"method": "r²SCAN", "program": "dft", "energy_above_hull_meV_per_atom": 90, "magnetic_order": "ferromagnetic", "kind_of_order_is_decided_in_this_method": false}, "notes_on_the_results": {"notes": ["Spin–orbit coupling is added to the collinear state by second variation. In r²SCAN the spin moments within atomic spheres are Ti −0.10, Co1 −0.25, Co2 1.15 μB.", "The easiest direction comes out as a. Spins along b cost 0.0003 meV per magnetic atom more, and along c, the hardest, 0.0247. The barrier between the first two is K = 0.0006 MJ/m³, to within about 0.0146 from the k-points and how they are summed. K is too near its error, so which direction is easier isn't settled.", "In meV per magnetic atom, the energy along b less that along a is made of +0.0046 from spin–orbit coupling in second variation with smearing, −0.0046 from removing the smearing and +0.0003 from the dipolar fields between the atoms (without a sample's shape). Half the change in each element's spin–orbit energy is Ti +0.0020, Co +0.0034, Sn −0.0010. That splits what two elements cause together equally between them, and would add up to the first part if second order were exact. The shares leave out what removing the smearing adds, so they are at best a rough guide to which element causes the anisotropy.", "Orbital moments are means over a site's atoms, projected on orthogonalised (Löwdin) atomic orbitals, in second variation, and positive where parallel to the atom's spin.", "The anisotropy field 2|K|/M would be 0.0147 T and the hardness 0.27, but no field, magnetic hardness or energy product is given as a value, since K's sign isn't settled.", "The dipolar part is summed over the spin density of the run without spin–orbit coupling. It leaves out each atom's field on itself, taking an atom to be all the points that lie nearest to it.", "In its projected form, r²SCAN sees the spin density only along the direction that is being tested, so a tilt of the spins away from that direction has no exchange field.", "The finest k-mesh has 1,728 points. The directions' energies are summed on it by tetrahedra, which have no smearing but converge more slowly with the k-mesh. The density, the spin and orbital moments and the elements' shares have a Gaussian smearing of 0.1 eV. The PAW data and the cutoff, of 561 eV, are the defaults of the DFT code.", "The remaining notes are on the crystal's structure and ground state.", "The magnetic order is undecided, since the lowest states are too close to rank with confidence."]}, "run_times": {"this_property": ["r²SCAN single point (10 atoms, 216 k-points, spin-polarised): 32 s on 4 vCPUs (Intel Xeon).", "NumPy and SciPy, dipolar sum over the spin density: 6 s on 4 vCPUs (Intel Xeon).", "r²SCAN single point with force-theorem magnetic anisotropy, continued from the converged state (10 atoms, 216 k-points, 1,728-point k-mesh for the non-self-consistent bands, spin-polarised): 4.1 min on 4 vCPUs (Intel Xeon).", "Together these used 19 vCPU-minutes."]}}